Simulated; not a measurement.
{"formula": "CaAlTaO5", "space_group": "C2/c", "property": "spin–orbit splittings at the band edges", "method": {"name": "r²SCAN with spin–orbit coupling", "program": "dft", "known_error": "In our tests on 11 semiconductors with no atom heavier than tellurium, r²SCAN's split-off energies were typically 5% under the measured ones (in Carrier and Wei, arXiv:cond-mat/0403409), while its gaps are usually too narrow, and its spin splittings have had only one test against measurement (Sakano et al., arXiv:1205.3005)."}, "notes": ["The bands, and so the gap, were made self-consistent with spin–orbit coupling, with no atom moved.", "The crystal has an inversion, which with time reversal keeps every level twofold, so no band's spins are split.", "Coordinates of k are in the reciprocal axes of the conventional cell.", "The remaining notes are on the crystal's structure and ground state.", "In a wide-gap oxide of Ti, V, Nb, Ta, Mo or W, the gap in r²SCAN is typically 0 to 15% below the measured edge of absorption, by our tests."], "structure": {"cell": {"a": 6.718, "b": 8.938, "c": 7.368, "beta": 114.4}, "sites": [["Ca", "4e", 0, 0.3325, 0.25], ["Al", "4e", 0, 0.6835, 0.25], ["Ta", "4a", 0, 0, 0], ["O", "4e", 0, 0.0744, 0.25], ["O", "8f", 0.1038, 0.2038, 0.6128], ["O", "8f", 0.1913, 0.4418, 0.9127]], "relaxed_in": "r²SCAN", "starting_structure": "a calculated one from the Materials Project"}, "values": {"r²SCAN_gap_without_the_coupling_eV": 4.49, "r²SCAN_gap_with_the_coupling_eV": 4.43, "valence_top_at": "near k = (0.32, 0.01, −0.19)", "conduction_bottom_at": "Γ", "valence_spin_splitting_meV": 0, "valence_spin_splitting_coefficient_α_eV_Å": 0, "conduction_spin_splitting_meV": 0, "conduction_spin_splitting_coefficient_α_eV_Å": 0}, "ground_state": {"method": "r²SCAN", "program": "dft", "energy_above_hull_meV_per_atom": 6, "magnetic_order": "none"}, "notes_on_the_results": {"notes": ["Without the coupling, neither edge is a threefold level that lies clear of the other bands, so no split-off energy is given."]}, "run_times": {"this_property": ["r²SCAN+SOC single point with band energies (16 atoms, 48 k-points, with a search for the band edges): 1.9 min on 16 vCPUs (AMD EPYC)."]}}